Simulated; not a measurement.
{"formula": "Ca2Pt3InGe4", "space_group": "P-4m2", "property": "plasma frequency and Fermi velocity", "method": {"name": "r²SCAN", "program": "The DFT code and BoltzTraP2 26.3.1", "known_error": "In our tests on 28 metals, its plasma frequencies missed the measured ones by 13% in the median and were mostly too high, most of all in the magnets Fe and FeSn, at 1.7 and 2.6 times the measured."}, "notes": ["BoltzTraP2 interpolated the bands from 680 irreducible k-points. The sums over the Fermi surface are at 300 K, without spin–orbit coupling. The plasma frequency is Drude's, unscreened. All electrons are taken to have one mean free path λ, which isn't calculated. Correlations that make electrons heavier are left out."], "structure": {"cell": {"a": 4.28, "c": 10.721}, "sites": [["Ca", "2g", 0, 0.5, 0.2581], ["Pt", "1a", 0, 0, 0], ["Pt", "2g", 0, 0.5, 0.6205], ["In", "1b", 0.5, 0.5, 0], ["Ge", "1c", 0.5, 0.5, 0.5], ["Ge", "1d", 0, 0, 0.5], ["Ge", "2g", 0, 0.5, 0.8482]], "relaxed_in": "r²SCAN", "starting_structure": "a calculated one from the Alexandria database"}, "values": {"plasma_frequency_eV": 5.08, "rms_fermi_velocity_1e5_m_per_s": 7.26, "resistivity_times_mean_free_path_1e-16_ohm_m2": 14.4, "lowest_plasma_frequency_eV": 4.29, "highest_plasma_frequency_eV": 5.44, "resistivity_times_mean_free_path_along_best_axis_1e-16_ohm_m2": 12.8, "resistivity_times_mean_free_path_along_worst_axis_1e-16_ohm_m2": 19.3}, "ground_state": {"method": "r²SCAN", "program": "dft", "energy_above_hull_meV_per_atom": 64, "magnetic_order": "none"}, "notes_on_the_results": {"notes": ["The plasma frequency is 5.44 eV in the ab plane and 4.29 along c, with a root mean square of 5.08. On their own k-mesh, these sums have 0.37 states per eV and atom at the Fermi level.", "The resistivity times λ is 12.8 × 10⁻¹⁶ Ω m² in the ab plane and 19.3 along c, with a harmonic mean of 14.4."]}, "run_times": {"this_property": ["r²SCAN single point with band energies (10 atoms, 256 k-points, bands at 50 k-points): 29 s on 4 vCPUs (AMD EPYC).", "r²SCAN single point with band energies, 6 runs (10 atoms, 256 k-points): from 16 s (bands at 112 k-points) to 51 s (bands at 320 k-points) on 16 vCPUs, summing to 3.1 min.", "BoltzTraP2, band interpolation and Boltzmann transport, 4 runs (10 atoms, 6 bands): from 7 s (50 irreducible k-points) to 12 s (680 irreducible k-points) on 4 vCPUs (AMD EPYC), summing to 36 s.", "Together these used 53 vCPU-minutes."]}}